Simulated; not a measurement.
{"formula": "TiNb2Te6", "space_group": "C2/m", "property": "relaxed structure and formation energy", "method": {"name": "r²SCAN+rVV10", "program": "dft", "known_error": "On layered crystals in our tests, it missed measured formation enthalpies by 0.08 eV per atom and volumes by 1.9% on average. Its competing phases and elements may have used any of our builds. Put on one zero, their energies agreed within 0.13 meV per atom in nine of ten, but about one magnetic run in fifty ended in another state."}, "notes": ["A learned potential took the relaxation's first steps, and DFT finished it. No distortion of lower symmetry was looked for, except any that an order of spins or orbitals brings, so the crystal may be unstable against one.", "The values with spin–orbit coupling rest on a further run, with no atom moved and the spins started along c. All the others leave it out.", "The hull is built from a list of measured and predicted phases of these elements, in the same method. Most of those were relaxed by a learned potential and then loosely by DFT, which in a few left the potential's cell as it was.", "In our tests the cohesive energies of 22 transition metals missed by 0.4 eV per atom on average, and a compound carries its elements' errors in proportion.", "The states at the Fermi level are averaged over about 0.1 eV.", "A label such as Te1 counts that element's sites, in the structure's order.", "The formation energy is relative to ω-Ti (lower in r²SCAN+rVV10 than its usual form), bcc Nb and trigonal Te.", "Our list of phases has no other structure of this formula, so none was compared."], "caution": "Some of these results are doubtful; see the notes after them.", "structure": {"cell": {"a": 14.992, "b": 3.722, "c": 9.413, "beta": 110.95}, "sites": [["Ti", "2a", 0, 0, 0], ["Nb", "4i", 0.3254, 0, 0.6518], ["Te", "4i", 0.0261, 0, 0.3068], ["Te", "4i", 0.3146, 0, 0.3524], ["Te", "4i", 0.3595, 0, 0.9713]], "relaxed_in": "r²SCAN+rVV10", "before_relaxation": {"source": "a calculated one from the Alexandria database", "space_group": "C2/m", "cell": {"a": 15.19, "b": 3.695, "c": 9.547, "beta": 112.26}, "sites": [["Ti", "2a", 0, 0, 0], ["Nb", "4i", 0.3237, 0, 0.6476], ["Te", "4i", 0.0261, 0, 0.3054], ["Te", "4i", 0.3154, 0, 0.3517], ["Te", "4i", 0.3589, 0, 0.9675]]}}, "values": {"formation_energy_eV_per_atom": -0.618, "energy_above_hull_meV_per_atom": 23, "cohesive_energy_eV_per_atom": 4.34, "band_gap_eV": 0.0, "states_at_fermi_level_per_eV_per_atom": 0.5, "unenhanced_sommerfeld_coefficient_mJ_per_K2_per_mol_of_atoms": 1.18, "density_g_per_cm3": 6.76, "volume_Å3_per_atom": 27.25, "magnetic_order": "ferromagnetic", "kind_of_order_is_decided_in_this_method": false, "net_moment_μB_per_formula_unit": 1.21, "formation_energy_with_spin_orbit_eV_per_atom": -0.615, "band_gap_with_spin_orbit_eV": 0.0, "states_at_fermi_level_with_spin_orbit_per_eV_per_atom": 0.5, "dimensions_of_bonding": 2, "is_polar": false, "nearest_neighbours_Å": {"Ti–Te": 2.75, "Nb–Te": 2.76}, "neighbours": {"Ti": "6 Te (4 at 2.75 and 2 at 2.77 Å) [TiTe₆ octahedron, angles 85 to 95°]", "Nb": "6 Te at 2.76 to 2.87 Å and 2 Nb at 3.48 Å [NbTe₆ octahedron, angles 82 to 102°]", "Te1": "1 Ti at 2.77 Å and 2 Nb at 2.82 Å", "Te2": "3 Nb (1 at 2.76 and 2 at 2.79 Å)", "Te3": "2 Ti at 2.75 Å and 1 Nb at 2.87 Å"}, "shortest_distances_of_other_pairs_Å": {"Ti–Ti": 3.72, "Ti–Nb": 3.86}, "lowest_mixture_of_other_formulas": [{"formula": "NbTe2", "space_group": "C2/m", "share_of_atoms": 0.667, "formation_energy_eV_per_atom": -0.547, "structure_is_from": "the Materials Project"}, {"formula": "TiTe2", "space_group": "P-3m1", "share_of_atoms": 0.333, "formation_energy_eV_per_atom": -0.83, "structure_is_from": "the Materials Project"}], "energy_above_that_mixture_meV_per_atom": 23}, "notes_on_the_results": {"notes": ["Another state ties with parallel spins, which are shown by convention.", "Through its 6 Te, Ti shares edges with 2 Ti and 4 Nb. Through its 6 Te, Nb shares edges with 2 Ti and 4 Nb.", "The strongest bonds, judged by their lengths, form layers, and the shortest contact between those is Te–Te at 3.83 Å.", "The relaxed crystal is itself among the listed phases, one from Alexandria.", "The magnetic order is undecided, since the lowest states are too close to rank with confidence. DFT often gives a metal weak moments that the real one lacks, so this one's may not be real."]}, "run_times": {"relaxation_and_ground_state": ["The learned potential PET-MAD, first guess at the structure, which DFT may not use (9 atoms): 10 s on 4 vCPUs (Intel Xeon).", "r²SCAN+rVV10 single point, 13 runs: from 8 s (9 atoms, 36 k-points, spin-polarised) to 2.1 min (18 atoms, 72 k-points, spin-polarised, light settings) on 4 vCPUs, summing to 10 min.", "r²SCAN+rVV10 single point (18 atoms, 72 k-points, spin-polarised, light settings): 16 s on 16 vCPUs (AMD EPYC).", "r²SCAN+rVV10 relaxation (9 atoms, 144 k-points, spin-polarised, 9 steps): 74 s on 4 vCPUs (AMD EPYC 9R45).", "r²SCAN+rVV10 relaxation, 3 runs (spin-polarised): from 34 s (9 atoms, 432 k-points, 5 steps) to 65 s (18 atoms, 216 k-points, 5 steps) on 16 vCPUs (AMD EPYC), summing to 2.4 min.", "r²SCAN+rVV10 single point, 3 runs (18 atoms, spin-polarised, light settings): from 5.1 min (80 k-points) to 8.8 min (72 k-points) on 4 vCPUs (Intel Xeon), summing to 22 min.", "r²SCAN+rVV10 single point (18 atoms, 72 k-points, spin-polarised, light settings): 5.4 min on 16 vCPUs (AMD EPYC).", "r²SCAN+rVV10 single point (18 atoms, 80 k-points, spin-polarised, light settings): 9 s on one H100 GPU.", "r²SCAN+rVV10 single point with band energies (9 atoms, 432 k-points, bands at 268 k-points, spin-polarised): 38 s on 16 vCPUs (AMD EPYC).", "r²SCAN+rVV10 single point with density of states (9 atoms, 81 k-points, 648-point k-mesh for the density of states, spin-polarised): 13 s on 16 vCPUs (AMD EPYC).", "r²SCAN+rVV10+SOC single point with density of states (9 atoms, 81 k-points, 648-point k-mesh for the density of states): 44 s on 16 vCPUs (AMD EPYC).", "Together these used 4.8 vCPU-hours and 9 s of an H100."]}}